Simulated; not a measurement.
{"property": "core-level binding energies and their shifts (XPS)", "surface": "Si(100)-(2×1), with one OH and one H on each dimer, and every OH on the same side of the row", "species": "HCOOH (formic acid), adsorbed whole. No atom of it is within bonding distance of the surface. It donates 1 hydrogen bond and accepts 1 hydrogen bond.", "structure_from": "r²SCAN+rVV10 in our DFT code relaxed it, after a search with a learned potential. It's the lowest structure found in which the adsorbate stays whole, but the search also met a lower product of a reaction. In that functional it lies at -0.73 eV from the clean slab and the free adsorbate.", "series": ["Core levels after adsorption of the carboxylic acids, RCOOH, on Si(100)-(2×1), with one OH and one H on each dimer, and every OH on the same side of the row, changing the group R", "Core levels after adsorption of HCOOH on the hydroxylated (100) faces of Si and Ge, changing the share of Ge", "Core levels after adsorption of HCOOH on Si(100), changing how the surface is ended"], "slab": "The slab was cut from the bulk crystal, with 7 atomic layers and an H-capped back. The lowest 2 layers and their H are held. The best arrangements from annealing with the learned potential PET-MAD-S were at most 0.01 eV lower in DFT. Here its cell has 56 Si, 26 H, 6 O and C in all, on 1.18 nm², which makes 0.85 of the added species per nm². The clean face is metastable, as a rearranged form of a slab of 84 atoms lies about 0.8 eV lower in r²SCAN+rVV10.", "definition": "A binding energy is the energy that takes one electron out of that atom's core shell, with the other electrons relaxed and the nuclei held, as in the main line of an X-ray photoelectron spectrum (XPS). It counts from the clean face's vacuum level, with the substrate's own lines held where they are on the clean face, as spectra are aligned in practice. A measured spectrum counts from the sample's Fermi level, and so lies several eV lower, so it's the distances between the lines here, the substrate's included, that compare with one. A shift is this line less the other, so that a positive one is a higher binding energy. Its initial-state part is the change in the depth of the shell's Kohn–Sham level without a hole, and its final-state part is the rest, which is negative where the hole is better screened. Satellites, multiplets and vibrations are left out.", "method": "Plane-wave PAW DFT in VASP 6.6.1, in r²SCAN, HSE06 and PBEsol, all on that one structure, with a cutoff of 450 eV, real-space projectors, Gaussian smearing of 0.05 eV, a shifted 2×2 mesh, and the Coulomb kernel cut off across the vacuum. The PAW files are Si_GW, H, O and C. Each energy is the difference of two self-consistent total energies, with and without the hole (ΔSCF). The hole is spherical and has no spin, and the rest of the core is frozen. The runs have no spin. The electron leaves the slab. Our own classical correction turns the thin slab, with a hole in every cell, into a thick solid with one hole. It treats the hole as a charge in a layered dielectric (after Komsa and Pasquarello, Phys. Rev. Lett. 110, 095505, 2013), whose permittivity is the slab's own answer to a field in r²SCAN. With a hole the bands' fillings are held, with few or no empty bands, so VASP's warnings of too few bands and of their order are expected. The energy is minimised until a step gains under 3 meV, or for at most 16 steps (twice, if those still gain over 30), in PBEsol from the ground state's orbitals, and then in each other functional from the last one's. That aims at the state which grows out of the ground state, though where the hole pulls an empty level down, electrons can drift into it. HSE06 took one point of that mesh, plus r²SCAN's change from there to the whole mesh. Charges are Bader's, from critic2, and count the hole's own. They're only a rough guide to a shift, since a hole makes its atom's basin swell, and the border between two atoms of one element moves easily. So a species' gain of Bader electrons overstates what the hole draws from the slab, most of all where its atom is bonded to the surface. A bond here is a distance within about 0.4 Å of the sum of two covalent radii.", "scale": "The calculation gives only differences, so each functional is made to match one measured line of each element, which no shift depends on: O 1s at 539.9 eV in H2O gas (as given by Ozaki et al., 2016); C 1s at 290.84 eV in CH4 gas (as given by Wang and Chong, 2025); Si 2p3/2 at 107.1 eV in SiH4 gas (our estimate from the 107.3 eV that Ozaki et al., 2016 give for Si 2p, which we take for the doublet's centre).", "known_errors": "Our lab check was on bare and ended faces of Si, Ge, diamond and SiC, small organic molecules on Si and Ge, and bare III–V faces. r²SCAN missed 31 measured shifts between two lines of one element in one sample by 0.12 eV on average, or 25% of their mean size (HSE06 by 0.12 eV and PBEsol by 0.14 eV), and by 0.6 at most, and had the right sign in 24 of the 25 of 0.2 eV or more. It missed 6 distances between lines of unlike elements by 0.17 eV on average, or 0.06% (HSE06 by 0.16 eV and PBEsol by 0.24 eV), and by 0.3 at most. In a change of those from one species or surface to another it missed by 0.23 eV, or 25% of the changes' mean size. That met our own marks. On the molecules by which we chose the PAW files, r²SCAN's shifts differed on average from those of all-electron PySCF, whose whole core relaxes, by 0.03 eV for O (2%; 8 molecules; 0.05 eV in the final-state part alone), 0.05 eV for C (1%; 10 molecules; 0.03 eV in the final-state part alone) and 0.18 eV for Si (7%; 6 molecules; 0.11 eV in the final-state part alone). In tests on a few insulators and semiconductors, a line moved by 0.03 eV on average and 0.16 at most with the holes twice as far apart, at the same coverage (21 holes, in PBEsol); by 0.03 eV on average and 0.10 at most with a thicker slab (9 holes, in PBEsol); by 0.01 eV on average and 0.08 at most with a finer k-mesh (15 holes, in PBEsol); by 0.03 eV on average and 0.13 at most with a cutoff of 600 eV and exact projectors (9 holes, in r²SCAN). No shift of a surface species from a free molecule was checked against measurements, and such a one also has the error of the face's vacuum level. The lines are for this coverage, and include the field of the species in the other cells. In three PBEsol tests outside metals, a quarter of the coverage moved a line by 0.14 to 0.37 eV, or 14 to 27% of the species' change to the vacuum level. A line also depends on its structure: bonds 0.02 Å shorter moved one molecule's Hf 4f by 0.22 eV.", "substrate": {"about": "Its own lines are of a hole on one atom near the clean slab's middle, which is only 6 Å under its outermost atoms, moved by their initial-state shifts to the mean of that element's atoms there.", "binding_energy_eV": {"Si 2p3/2": {"r²SCAN": 103.57, "HSE06": 103.68, "PBEsol": 103.71}}, "standard_deviation_of_those_atoms'_levels_in_r²SCAN_eV": {"Si": 0.15}, "electronic_permittivity_in_the_slab's_middle_in_r²SCAN": 11.3, "change_of_the_vacuum_level_from_the_clean_face's_in_r²SCAN_eV": 0.05}, "lines": [{"line": "O 1s", "atom": "O1", "which_is": "O in HCOOH (which has no bond to the surface), bonded to C", "atoms_like_it_with_itself": 1, "bond_lengths_ang": {"C": [1.22]}, "hydrogen_bonds": ["accepted from O, 1.77 Å from the H"], "height_over_the_clean_face's_outermost_heavy_atom_ang": 0.2, "doubt": "Its energy was slow to settle, probably as electrons drifted into a level that the hole pulls down. So every functional's value may include some or all of that transfer, and a measured line may be split, or lie higher. ", "binding_energy_eV": {"r²SCAN": 536.93, "HSE06": 536.94, "PBEsol": 536.95}, "shifts": [{"from": "free HCOOH's O bonded to C", "eV": {"r²SCAN": -1.95, "HSE06": -1.93, "PBEsol": -2.01}, "initial-state_part_in_r²SCAN_eV": 0.04, "final-state_part_in_r²SCAN_eV": -1.99}], "in_r²SCAN": {"bader_charge_without_and_with_the_hole_e": [-1.23, -0.7], "species'_gain_of_bader_electrons_with_the_hole": 0.16, "correction_for_the_hole's_images_already_included_eV": 2.86}}, {"line": "C 1s", "atom": "C2", "which_is": "C in HCOOH (which has no bond to the surface), bonded to H and 2 O", "atoms_like_it_with_itself": 1, "bond_lengths_ang": {"H": [1.1], "O": [1.22, 1.31]}, "height_over_the_clean_face's_outermost_heavy_atom_ang": 1.2, "doubt": "Its energy was slow to settle, probably as electrons drifted into a level that the hole pulls down. So every functional's value may include some or all of that transfer, and a measured line may be split, or lie higher. The hole draws much of an electron from the slab, although its species has no bond to the surface. That state may be weak in a spectrum, whose main line would then lie higher.", "binding_energy_eV": {"r²SCAN": 292.78, "HSE06": 293.24, "PBEsol": 292.62}, "shifts": [{"from": "free HCOOH's C bonded to H and 2 O", "eV": {"r²SCAN": -2.95, "HSE06": -2.67, "PBEsol": -2.97}, "initial-state_part_in_r²SCAN_eV": 0.09, "final-state_part_in_r²SCAN_eV": -3.04}], "in_r²SCAN": {"bader_charge_without_and_with_the_hole_e": [1.69, 0.42], "species'_gain_of_bader_electrons_with_the_hole": 0.57, "correction_for_the_hole's_images_already_included_eV": 2.59}}, {"line": "O 1s", "atom": "O3", "which_is": "O in HCOOH (which has no bond to the surface), bonded to H and C", "atoms_like_it_with_itself": 1, "bond_lengths_ang": {"H": [1.0], "C": [1.31]}, "hydrogen_bonds": ["donated to O, 1.63 Å from the H"], "height_over_the_clean_face's_outermost_heavy_atom_ang": 1.6, "doubt": "Its energy was slow to settle, probably as electrons drifted into a level that the hole pulls down. So every functional's value may include some or all of that transfer, and a measured line may be split, or lie higher. ", "binding_energy_eV": {"r²SCAN": 538.34, "HSE06": 538.37, "PBEsol": 538.28}, "shifts": [{"from": "free HCOOH's O bonded to H and C", "eV": {"r²SCAN": -2.42, "HSE06": -2.38, "PBEsol": -2.48}, "initial-state_part_in_r²SCAN_eV": -0.45, "final-state_part_in_r²SCAN_eV": -1.97}], "in_r²SCAN": {"bader_charge_without_and_with_the_hole_e": [-1.24, -0.72], "species'_gain_of_bader_electrons_with_the_hole": 0.18, "correction_for_the_hole's_images_already_included_eV": 2.97}}], "agreement_of_the_functionals": {"shifts_whose_sign_they_agree_on": 3, "shifts_whose_sign_they_disagree_on": 0, "their_mean_span": "0.16 eV, or 6% of the shifts' mean size"}, "clean_face's_top_atoms'_binding_energies_in_r²SCAN_eV": ["O bonded to H and Si, 0.0 Å deep: 536.60"], "structure": {"about": "In Å, with z along the outward normal. The atoms with lines are numbered, and the rest of the species and the slab's nearest atoms follow.", "cell_ang": [[10.872, 0.0, 0.0], [0.0, 10.872, 0.0], [0.0, 0.0, 23.0]], "atoms": ["O1 0.00 0.00 0.00", "C2 0.17 0.76 0.94", "O3 1.33 1.20 1.35", "H 2.04 0.86 0.74", "H -0.66 1.15 1.55", "O 3.30 0.51 -0.23", "H 0.04 -1.77 0.02", "H 3.96 1.20 -0.05", "O 0.19 -2.71 -0.19", "H -2.72 0.47 -0.36", "H 0.10 3.23 -0.37", "Si 3.51 -0.14 -1.78", "Si 1.64 -1.10 -2.89", "Si 0.71 -2.95 -1.74", "Si -3.01 0.83 -1.78"]}, "run_times": ["the ground state of a slab in VASP, in PBEsol and then r²SCAN, with its answer to a field (89 atoms): 491 s on 16 vCPUs (AMD EPYC).", "the ground state of a slab in VASP, in PBEsol and then r²SCAN and then HSE06 (89 atoms): 688 s on 16 vCPUs (AMD EPYC).", "a core hole of a slab in VASP, in PBEsol and then r²SCAN, 3 runs (89 atoms): 286 to 406 s each on 16 vCPUs (AMD EPYC).", "a core hole of a slab in VASP, in PBEsol and then r²SCAN and then HSE06, 3 runs (89 atoms): 291 to 505 s each on 16 vCPUs (AMD EPYC)."]}